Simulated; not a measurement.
{"formula": "Ti3Sn7O20", "space_group": "Cmmm", "property": "Seebeck coefficient against doping and temperature", "of": {"carriers": "holes"}, "method": {"name": "Boltzmann equation at a constant relaxation time, on HSE06's bands with spin–orbit coupling, as our own script fitted them to its levels and r²SCAN's", "program": "The DFT code and BoltzTraP2 26.3.1", "known_error": "In our only tests with gaps over 1 eV in r²SCAN, on three oxides and TiCoSb, whose gaps reach 2.2 eV, it fell short of all 14 measured coefficients, typically by a third. Our checks add no k-points between the lines that a note describes, so a value can occasionally be off by several times what they show, above all where many bands cross near an edge, as in a supercell."}, "notes": ["Each mass is that of one parabolic band with as many holes and the same conductivity or Seebeck coefficient.", "The values without an axis are for grains of all orientations side by side.", "While one sign of carrier conducts, the coefficient depends on how the relaxation time changes with energy, and not on its length. The second set of values has scattering in proportion to the density of states, which in doped crystals missed measurements by more, nearly always falling short, and sometimes had the wrong sign.", "The highest power factor is sought among the dopings of 10¹⁷ to 10²¹ per cm³ that give the coefficient the carriers' own sign, and leave the Fermi level within 0.5 eV of the gap.", "Doping only moves the Fermi level in the static crystal's bands, which is crude at 10²¹ per cm³. Phonon drag and polarons are left out, and whether the crystal can be so doped or so heated isn't calculated.", "The remaining notes are on the crystal's structure and ground state.", "The gap in r²SCAN is typically 20 to 30% too narrow, by our tests."], "structure": {"cell": {"a": 6.657, "b": 6.662, "c": 15.678}, "sites": [["Ti", "2a", 0, 0, 0], ["Ti", "4l", 0, 0.5, 0.2995], ["Sn", "2c", 0.5, 0, 0.5], ["Sn", "4k", 0, 0, 0.1993], ["Sn", "4k", 0, 0, 0.3975], ["Sn", "4l", 0, 0.5, 0.0995], ["O", "4h", 0.1942, 0, 0.5], ["O", "4i", 0, 0.2972, 0], ["O", "8n", 0, 0.3088, 0.2032], ["O", "8n", 0, 0.3092, 0.3955], ["O", "8o", 0.1912, 0, 0.0959], ["O", "8o", 0.2029, 0, 0.2987]], "relaxed_in": "r²SCAN", "starting_structure": "a calculated one from the Materials Project"}, "values": {"net_doping_per_cm3": [1e+18, 1e+19, 1e+20, 1e+21], "seebeck_coefficient_microvolt_per_K": {"300 K": [544, 347, 161, 52], "600 K": [638, 440, 248, 94], "900 K": [697, 499, 304, 131]}, "seebeck_coefficient_with_scattering_by_density_of_states_microvolt_per_K": {"300 K": [500, 304, 126, 18], "600 K": [586, 388, 196, 39], "900 K": [635, 437, 241, 66]}, "seebeck_coefficient_by_axis_microvolt_per_K": {"a": {"300 K": [555, 358, 170, 45], "600 K": [639, 441, 247, 88], "900 K": [693, 495, 299, 127]}, "b": {"300 K": [554, 356, 169, 48], "600 K": [640, 442, 249, 94], "900 K": [697, 499, 303, 132]}, "c": {"300 K": [502, 304, 116, 74], "600 K": [631, 434, 252, 105], "900 K": [706, 509, 317, 141]}}, "conductivity_over_relaxation_time_1e18_per_ohm_m_s": {"300 K": [0.015, 0.15, 1.4, 12], "600 K": [0.013, 0.13, 1.3, 11], "900 K": [0.012, 0.12, 1.1, 9.8]}, "conductivity_over_relaxation_time_by_axis_1e18_per_ohm_m_s": {"a": {"300 K": [0.019, 0.19, 1.9, 15], "600 K": [0.017, 0.17, 1.7, 14], "900 K": [0.015, 0.15, 1.5, 12]}, "b": {"300 K": [0.018, 0.18, 1.8, 14], "600 K": [0.017, 0.17, 1.6, 14], "900 K": [0.015, 0.15, 1.4, 12]}, "c": {"300 K": [0.0089, 0.087, 0.66, 7.0], "600 K": [0.0061, 0.061, 0.56, 5.8], "900 K": [0.0055, 0.054, 0.53, 5.0]}}, "fermi_level_below_the_valence_band_top_eV": {"300 K": [-0.1, -0.04, 0.03, 0.21], "600 K": [-0.26, -0.14, -0.01, 0.19], "900 K": [-0.44, -0.26, -0.08, 0.16]}, "conductivity_mass_in_electron_masses": {"300 K": [1.8, 1.8, 2.0, 2.3], "600 K": [2.1, 2.1, 2.2, 2.6], "900 K": [2.4, 2.4, 2.5, 2.9]}, "seebeck_mass_in_electron_masses": {"300 K": [1.5, 1.5, 1.5, 1.8], "600 K": [1.5, 1.5, 1.6, 1.7], "900 K": [1.6, 1.6, 1.6, 1.7]}, "highest_power_factor_over_relaxation_time_1e10_W_per_m_K2_s": {"300 K": 3.7, "600 K": 11, "900 K": 17}, "doping_at_that_power_factor_per_cm3": {"300 K": 1e+20, "600 K": 5e+20, "900 K": 7e+20}, "seebeck_coefficient_at_that_power_factor_microvolt_per_K": {"300 K": 153, "600 K": 134, "900 K": 154}, "gap_of_these_bands_eV": 3.71}, "ground_state": {"method": "r²SCAN", "program": "dft", "energy_above_hull_meV_per_atom": 30, "magnetic_order": "none"}, "notes_on_the_results": {"notes": ["The bands are r²SCAN's, corrected by a fit to HSE06's own levels at 37 k-points. Near the edges the fit misses a point that is left out of it by about 5 meV, on average.", "The bands have a gap of 3.71 eV, against a gap of 2.38 eV in r²SCAN with spin–orbit coupling.", "The sums count the calculated bands' states within 1.2 eV of the band edges, with BoltzTraP2's limit on the Fermi function's argument (fd._FD_XMAX) set to 60. For the second set, our script finds the mean squared velocity at each energy in bins of 0.005 meV, on up to eight randomly shifted k-meshes.", "BoltzTraP2 interpolated the bands from 324 k-points that symmetry leaves distinct, and misses further points near the edges by about 1 meV. The crystal's lattice planes lie up to 15.7 Å apart, so each k-point near a band edge was put on a line of 16 across the zone, at right angles to those planes. As a check, the sums were repeated with lines of half as many, and with a Fourier series that is smoother from one line to the next, each time with other random shifts. That changes the given tables of Seebeck coefficients and conductivities by 2% or less, with a coefficient's size taken as at least 86 μV/K and at most 500."]}, "run_times": {"this_property": ["r²SCAN+SOC single point with band energies, 4 runs (30 atoms, 32 k-points): from 15 s (bands at 7 k-points) to 39 s (bands at 58 k-points) on 16 vCPUs (AMD EPYC), summing to 95 s.", "Gaussian-process model of a hybrid's correction to the bands, 3 runs: 1 to 2 s each on 4 vCPUs (AMD EPYC), summing to 5 s.", "HSE06+SOC single point with band energies, 5 runs (30 atoms, 16 k-points, bands at 6 k-points, light settings): 97 s to 3.6 min each on 32 vCPUs, summing to 14 min.", "r²SCAN+SOC single point with band energies, 5 runs (30 atoms, 32 k-points): from 50 s (bands at 52 k-points) to 2.6 min (bands at 51 k-points) on 16 vCPUs (Intel Xeon), summing to 8.0 min.", "BoltzTraP2, band interpolation and Boltzmann transport, 3 runs (30 atoms, 23 bands): from 19 s (180 irreducible k-points) to 35 s (324 irreducible k-points) on 4 vCPUs (AMD EPYC), summing to 80 s.", "Together these used 10 vCPU-hours."]}}